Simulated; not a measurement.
{"formula": "KH4F5", "space_group": "I4_1/a", "property": "point defect", "of": {"defect": "F vacancy", "site": ["F", "4b", 0, 0.25, 0.625]}, "method": {"name": "DD-RSH-CAM supercell at one k-point, with the atoms held where r²SCAN left them after a search in PBEsol, and corrected for its size", "program": "VASP 6.6.1, with our DFT code for the band gap and the permittivities, and pydefect 0.10.1 for the correction", "known_error": "Seven anion vacancies' levels were 0.2 eV from measured ones on average."}, "notes": ["Charges from +1 to −1 were calculated, in a supercell of 100 atoms whose images lie 11.7 Å apart. There, at one mean-value k-point, away from Γ, VASP relaxed nine defect structures with PBEsol, and then, with r²SCAN, the best at each charge that the defect held. A relaxation stops, often at its first step in the second functional, once it is predicted to gain under 4 meV more in the first or 8 meV in the second, and that gain is counted. One that runs out of steps may have up to 50 meV left. The size correction (after Kumagai and Oba) uses a static permittivity of 3.5 to 3.9 by axis. Of two sites it is on the one that is lowest at a charge of +1, by 0.19 eV in PBEsol. Its other charges were started only there, and on another site its levels may differ.", "In our tests on seven alkali halides, DD-RSH-CAM's gap was within 0.45 eV of the measured one in five, and 0.8 and 1.3 eV too wide in the two fluorides. So this gap may be too wide, and levels may lie nearer one edge or both than is given.", "The remaining notes are on the crystal's structure and ground state.", "The gap of a halide in r²SCAN is typically 25 to 35% too narrow, by our tests."], "caution": "Some of these results are doubtful; see the notes after them.", "values": {"host_band_gap_eV": 15.53, "stable_charges": [1, -1], "transition_levels": [{"charges": "+1/-1", "above_valence_band_eV": 11.35, "below_conduction_band_eV": 4.18}]}, "structure": {"origin_choice": 2, "cell": {"a": 6.215, "c": 12.791}, "sites": [["K", "4a", 0, 0.25, 0.125], ["H", "16f", 0.1218, 0.0961, 0.6885], ["F", "4b", 0, 0.25, 0.625], ["F", "16f", 0.2045, 0.4927, 0.2714]], "relaxed_in": "r²SCAN", "starting_structure": "a measured one from the Crystallography Open Database"}, "ground_state": {"method": "r²SCAN", "program": "our DFT code", "energy_above_hull_meV_per_atom": 0, "magnetic_order": "none"}, "notes_on_the_results": {"notes": ["VASP then ran DD-RSH-CAM on three of the defect's structures and on the perfect cell, with the atoms held. Those are the states that were stable in r²SCAN or might become so, and the hybrid hasn't tested any other charge. The valence-band top is the perfect cell's highest level, moved by r²SCAN's step from its k-point to the true top, and the gap of 15.5 eV is DD-RSH-CAM's by our DFT code. DD-RSH-CAM's share of exact exchange falls from 100% at short range to 60% at long range, which is the inverse of the crystal's electronic permittivity, and is half way between at 0.3 Å.", "As the Fermi level rises through the gap, the defect's charge goes from +1 to −1. (+1/−1) lies 11.35 eV above the valence-band top and 4.18 eV below the conduction-band bottom. It takes more than one electron at once (negative U), and there the charge 0 lies 1.09 eV higher.", "Counting from the valence-band top, the study from r²SCAN's energies, in HSE06's gap of 9.9 eV, has (+1/−1) at 6.89 eV. That puts (+1/−1) 3.06 eV below HSE06's conduction-band bottom.", "At a charge of +1, one H atom nearby moves 1.0 Å, and then has 1 F at 0.96 Å, while 3 other H atoms move 1.0 Å. At a charge of −1, one H atom nearby moves 1.8 Å, into the empty site, and then has 3 H at 1.16 to 1.21 Å, while one other H atom moves 1.5 Å towards the site.", "At a charge of +1, DD-RSH-CAM leaves a force of 1.6 eV/Å, net of any in the perfect cell, on an atom, so that state might gain up to some tenths of an eV by relaxing.", "At a charge of −1 it has in effect become H on F's site beside a vacancy of H. No barrier to that change was calculated, so a plain vacancy may persist, with other levels. Only the nearest neighbours are listed, so longer bonds may be left out.", "The remaining notes are on the crystal's structure and ground state.", "Its volume ends 8% smaller than in the measured structure from which it began, which is beyond the usual error."]}, "run_times": {"this_property": ["Our DFT code, r²SCAN DFPT permittivity and Born charges with their ground state (20 atoms, 36 k-points, further k-points of its own for the field's response): 9 s on 16 vCPUs (AMD EPYC).", "Our DFT code, RPA@r²SCAN dielectric matrix at one q-point with its ground state (20 atoms, 4 k-points, 1,031 empty bands, 150 eV screening cutoff): 26 s on 16 vCPUs (AMD EPYC).", "Our DFT code, DD-RSH-CAM single point (20 atoms, 3×3×3 k-mesh): 26 s on 16 vCPUs (AMD EPYC).", "Our DFT code, DD-RSH-CAM's screened stand-in single point with band energies (20 atoms, 3×3×3 k-mesh, bands at 1 k-point): 35 s on 16 vCPUs (AMD EPYC).", "Our DFT code, r²SCAN single point, 2 runs (20 atoms): 7 s (36 k-points) and 15 s (144 k-points) on 4 vCPUs (AMD EPYC).", "Our DFT code, HSE06 single point with band energies (20 atoms, 3×3×3 k-mesh, bands at 1 k-point): 23 s on 16 vCPUs (AMD EPYC).", "Our DFT code, r²SCAN single point with band energies (20 atoms, 75 k-points, bands at 4 k-points): 7 s on 4 vCPUs (AMD EPYC).", "Our DFT code, r²SCAN DFPT Γ-point phonons, permittivity and Born charges with their ground state (20 atoms, 36 k-points, further k-points of its own for the field's response): 20 s on 16 vCPUs (AMD EPYC).", "pydefect, finite-size charge corrections, 10 runs: 2 to 4 s each on 4 vCPUs, summing to 24 s.", "Its runs, timed or not, include those on the perfect crystal, and the semilocal search for the defect's structures."]}}